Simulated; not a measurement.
{"fragment": "Si2H6", "formula": "Si2H6", "covered_by": "Cl*, 4 in the cell, or 4.0 a nm²", "face": "Rh(111)", "about": "Part of a network of reactions for the thermal atomic layer deposition of Rh on itself. The slab was cut from the crystal at rev-vdW-DF2's lattice (a = 3.811 Å), and is 6.6 Å thick, with its lowest 50% of atoms held. In rev-vdW-DF2's tests of this slab with Cl, CO and an adatom, a finer k-mesh than the energies' moved an energy of adsorption by up to 0.01 eV (0.6%), a wider cell (where the site was the same) by 0.04 eV (2.1%), and more held layers by 0.06 eV (3.0%), where the percentages are of those energies' mean size. The clean slab has no moment in rev-vdW-DF2, but r²SCAN+rVV10 has a magnetic state that is 3 meV an atom lower, which isn't used.", "method": "Plane-wave PAW DFT in our DFT code. rev-vdW-DF2 made the structures and vibrations, from starts that learned potentials proposed, and r²SCAN+rVV10, optB88-vdW and RPBE are single points on those structures. optB88-vdW is close kin to rev-vdW-DF2, so their agreement shows little. RPBE has no dispersion, so it binds large fragments too weakly, to the slab and to each other. A star marks what is adsorbed. Energies are electronic, with no zero-point energy unless they say so. PET-MAD ran with D3 dispersion. The slab is Rh64, with its lowest 32 atoms held, in a cell of 1.01 nm² by 25 Å, with a dipole correction. Its k-mesh is 2×2 shifted for structures and 3×3 shifted for energies, which are extrapolated from a Gaussian smearing of 0.2 eV. Each energy had a search for lower electronic states. rev-vdW-DF2's also tested for a magnet, and the other methods have spin only where it found one. In a bond or a structure the slab's atoms are marked (s) and the layer's (l), and z is from the slab's highest atom under the layer alone. Atoms count as bonded within 1.22 times the sum of their covalent radii plus 0.1 Å, and hollows of different stacking aren't told apart. Wavenumbers are with the slab held still, so by the reduced mass the stretch of a bond to one of its atoms is too low, by up to about half where that atom is much the lighter. The layer is held still too, so the stretch of a heavy atom's bond to one of its light atoms can be several times too low. The layer's copies are spectators, and whatever the equation names is added to them. Every structure has that same count, which stay whole on the slab but are arranged anew, and its energy is taken against the layer alone, as its own search arranged it, which needn't be the lowest way. What is added can squeeze the spectators into the rest of a small cell, which can cost more than on a wide face at this coverage. Only a metal atom that is added, bare or in a complex, may bond to spectators, and not if one of its ligands is their like. Any other bond to one counts as another species, and so as another step. Whether such a layer would form, or last at a process's temperature, isn't tested here.", "the_layer_alone_in_rev-vdW-DF2": {"copies_by_their_bonds": {"Cl to 3 Rh": 4}}, "known_errors": ["Against 9 binding energies of H, O and small molecules on Ru, Rh and Ir, derived from measurements, the mean absolute error was 0.33 eV (29% of the mean size) in rev-vdW-DF2, 0.49 (43%) in r²SCAN+rVV10, 0.33 (29%) in optB88-vdW and 0.29 (25%) in RPBE. In rev-vdW-DF2, all of them were too strong. RPBE's error is mostly that of NH₃ and two alkanes, which it binds too weakly or not at all. In rev-vdW-DF2, 7 differences between them of over 0.2 eV (0.61 on average) were 25% off, and 100% had the right sign. So rev-vdW-DF2 missed our pass mark (0.2 eV and 25%, with differences under 50% off and 85% right in sign). Trends between faces are barely tested. No measured case had a halogen, a precursor or a large ligand, or was on Mo or a compound.", "That check is of clean faces. Among spectators only two values were checked, water's binding among O on Ru and CO's barrier to burning among O on Rh (with 0.44 of a layer, against the measured 0.5), and the mean absolute error was 0.18 eV (20% of the mean size) in rev-vdW-DF2, 0.33 (37%) in r²SCAN+rVV10, 0.18 (21%) in optB88-vdW and 0.27 (30%) in RPBE. These are too few for a pass.", "A lower arrangement may exist. A fragment that is no step's reactant has seldom had such a start.", "Of 161 random states and tops on covered faces, a search twice as long from another seed found one lower by over 0.1 eV for 29 (18%), by 1.12 eV at most, and only a higher one for 25. It found one for 1 of the 2 that had none.", "In 14 random cases with no spin in the narrower cells, VASP's r²SCAN+rVV10 gave the saddles' heights over their two ends within 0.008 eV of this program's on average (1.0% of their mean size), and 0.04 eV at worst."], "search": "The learned potential PET-MAD relaxed 56 starts, and then 32 changes to the lowest. The starts brought the free molecule down onto the layer or into a hole in it, so a lower form may lie behind a barrier. Some were set aside, as it broke up (52 starts); it bonded to a spectator (1 start). Another learned potential relaxed the lowest again. DFT relaxed 1 of the proposed structures.", "reaction": "Si2H6(g) → Si2H6*", "its_energy_eV": {"covered": {"rev-vdW-DF2": -0.65, "r²SCAN+rVV10": -0.8, "optB88-vdW": -0.74, "RPBE": 0.27, "range": "1.07 eV, 174% of their mean size (0.15 eV without RPBE)", "signs": "differ, but only by RPBE's"}}, "in_rev-vdW-DF2": {"bonded": "H to 1 Rh", "bonds_to_the_slab_Å": {"H7–Rh(s)": [1.8]}, "own_bonds_Å": {"Si1–H2": 1.49, "Si1–H3": 1.49, "Si1–H4": 1.49, "Si1–Si5": 2.36, "Si5–H6": 1.49, "Si5–H7": 1.55, "Si5–H8": 1.49}, "bader_charge_e": 0.11, "bader_charges_e": {"Si1": 2.05, "H2": -0.64, "H3": -0.64, "H4": -0.64, "Si5": 1.79, "H6": -0.63, "H7": -0.56, "H8": -0.63}, "work_function_eV": {"the_layer_alone": 5.21, "with_it": 4.86}, "wavenumbers_cm-1": "44 46 71 83 116 124 155 363 417 422 543 580 726 747 838 905 909 912 1962 2143 2157 2159 2161 2175", "to_the_nearest_spectators_Å": ["H3–Cl(l) 3.22", "Si5–Cl(l) 3.47", "Si5–Cl(l) 3.49"], "structure_Å": "Si1 0.00 0.00 4.14; H2 0.80 0.94 4.98; H3 0.82 -0.47 2.98; H4 -0.41 -1.17 4.96; Si5 -1.92 1.11 3.34; H6 -3.20 0.44 3.69; H7 -1.82 1.09 1.80; H8 -1.98 2.56 3.72; Rh(s) -1.95 1.14 0.01; Cl(l) 3.44 -1.97 1.86; Cl(l) -1.97 -2.03 1.87; Cl(l) 0.79 2.75 1.87"}, "notes": ["On the clean face it relaxed to 2 SiH* + 4 H*."], "doubts": ["Some of these results are doubtful; see the notes after them."], "notes_on_the_results": {"doubts": ["On PET-MAD 53 of 56 starts of Si2H6* broke up, so it may split where it reaches the slab, as most of those starts put it in a ready hole in the layer. Its state is only the lowest that stayed whole."]}, "run_times": ["a search for a fragment's layers with the learned potential PET-MAD (80 atoms): 1,320 s on 16 vCPUs (AMD EPYC).", "anneals by molecular dynamics, and relaxations with a learned potential, and not DFT (68 atoms): 90 s on one shared H100.", "relaxations with a learned potential, and not DFT, 2 runs (68 to 76 atoms): 1 s each on one shared H100.", "rev-vdW-DF2 relaxation of a slab in our DFT code, 5 runs (68 to 76 atoms): 31 to 105 s each on 16 vCPUs (AMD EPYC).", "rev-vdW-DF2 single point on a slab in our DFT code, with a search for lower electronic states, 4 runs (68 to 76 atoms): 43 to 934 s each on 16 vCPUs (AMD EPYC, Intel Xeon).", "a search for a fragment's poses with the learned potential PET-MAD (72 atoms): 198 s on 16 vCPUs (AMD EPYC).", "a search for a fragment's poses among spectators with the learned potential PET-MAD (76 atoms): 465 s on 16 vCPUs (AMD EPYC).", "r²SCAN+rVV10 single point on a slab in our DFT code, with a search for lower electronic states, 2 runs (68 to 76 atoms): 265 to 452 s each on 16 vCPUs (AMD EPYC, Intel Xeon).", "optB88-vdW single point on a slab in our DFT code, with a search for lower electronic states, 2 runs (68 to 76 atoms): 51 to 76 s each on 16 vCPUs (AMD EPYC, Intel Xeon).", "RPBE single point on a slab in our DFT code, with a search for lower electronic states, 2 runs (68 to 76 atoms): 114 to 125 s each on 16 vCPUs (Intel Xeon).", "rev-vdW-DF2 force constants of an adsorbate by finite differences in our DFT code, 2 runs (76 atoms): 314 to 393 s each on 16 vCPUs (AMD EPYC)."]}